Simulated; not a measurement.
{"formula": "Sr3As2F", "space_group": "C2/c", "property": "Bader charges", "method": {"name": "r²SCAN+rVV10, with Bader's analysis of the density", "program": "our DFT code", "known_error": "In our tests on over 100 crystals, our DFT code's and VASP's mean charges of an element differed by 0.01 e in the median, and by about 0.3 e at most, in perchlorates, where our DFT code's match a calculation with all the electrons."}, "notes": ["Sites are numbered by element in the order of the structure's list, and are given only where an element's atoms differ by 0.05 e or more.", "A Bader charge is not an oxidation state: in a salt it's usually smaller, and in an alloy it also counts how the atoms share the space.", "Our own script averages the atoms' charges, and gives any maximum of the density on a bond between two like atoms of a non-metal or metalloid to those atoms.", "The remaining notes are on the crystal's structure and ground state.", "The gap in r²SCAN+rVV10 is typically 20 to 30% too narrow, by our tests."], "structure": {"cell": {"a": 6.372, "b": 14.42, "c": 14.67, "beta": 99.73}, "sites": [["Sr", "4e", 0, -0.0004, 0.25], ["Sr", "4e", 0, 0.6099, 0.25], ["Sr", "8f", 0.181, 0.3146, 0.3735], ["Sr", "8f", 0.2404, 0.0882, 0.0174], ["As", "8f", 0.1535, 0.1972, 0.8199], ["As", "8f", 0.2391, 0.105, 0.425], ["F", "8f", 0.2139, 0.4942, 0.3393]], "relaxed_in": "r²SCAN+rVV10", "starting_structure": "a calculated one from the Alexandria database"}, "values": {"mean_charges_e": {"Sr": 1.45, "As": -1.73, "F": -0.89}, "charges_of_unlike_sites_e": {"As1": -1.43, "As2": -2.03}, "mean_basin_volumes_Å3": {"Sr": 20.4, "As": 44.4, "F": 15.9}}, "ground_state": {"method": "r²SCAN+rVV10", "program": "our DFT code", "energy_above_hull_meV_per_atom": 82, "magnetic_order": "none"}, "run_times": {"this_property": ["Our DFT code, r²SCAN+rVV10 single point with Bader charges (24 atoms, 75 k-points): 42 s on 16 vCPUs (Intel Xeon)."]}}